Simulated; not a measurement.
{"formula": "SrSiO3", "space_group": "P-1", "property": "point defect", "of": {"defect": "P on Si's site", "site": ["Si", "2i", 0.2691, 0.7698, 0.9786]}, "method": {"name": "r²SCAN supercell at one k-point, searched from several starting structures in PBEsol, corrected for its size, and set against HSE06's band edges", "program": "VASP 6.6.1, with our DFT code for the band edges and the permittivity, and pydefect 0.10.1 for the correction", "known_error": "Twenty donors' levels were 0.15 eV from measured ones on average, but the seven deeper than 0.1 eV were 0.4 off and the worst 1.4; formation energies were 0.5 eV off for Schottky and Frenkel pairs, nearly all in halides, and a like calculation of neutral oxygen vacancies was 0.8 eV off."}, "notes": ["The remaining notes are on the crystal's structure and ground state.", "A real form can lie above another if it is made at high pressure or temperature. DFT can also misrank two forms, as r²SCAN puts rutile above anatase, and hcp Co above bcc.", "The gap in r²SCAN is typically 20 to 30% too narrow, by our tests."], "caution": "Some of these results are doubtful; see the notes after them.", "values": {"host_band_gap_eV": 6.19, "stable_charges": null, "transition_levels": [{"charges": "+1/0", "above_valence_band_eV": null, "below_conduction_band_eV": null}, {"charges": "0/-1", "above_valence_band_eV": null, "below_conduction_band_eV": null}], "formation_energy_with_fermi_level_at_valence_band_top_eV": {"+1": -2.91, "0": null, "-1": 6.67}, "formation_energy_with_fermi_level_in_mid_gap_eV": 0.19, "growth_for_these_energies": {"favours_the_defect": "most", "chemical_potentials_from_elements_at_0_K_eV": {"P": -0.01, "Si": -1.28}, "in_equilibrium_with": ["solid SiO₂ from the Materials Project", "solid SrP₇ (structure by analogy)", "solid Sr₃(PO₄)₂ from the Materials Project"]}, "unpaired_electrons": {"+1": 0, "0": 1, "-1": 0}}, "structure": {"cell": {"a": 6.944, "b": 6.957, "c": 9.705, "alpha": 69.54, "beta": 83.24, "gamma": 75.49}, "sites": [["Sr", "2i", 0.0789, 0.4124, 0.3373], ["Sr", "2i", 0.2402, 0.251, 0.9976], ["Sr", "2i", 0.4127, 0.7704, 0.349], ["Si", "2i", 0.0445, 0.0179, 0.7044], ["Si", "2i", 0.2691, 0.7698, 0.9786], ["Si", "2i", 0.3849, 0.6636, 0.7071], ["O", "2i", 0.0318, 0.7413, 0.3943], ["O", "2i", 0.1335, 0.6034, 0.0554], ["O", "2i", 0.1363, 0.1009, 0.2611], ["O", "2i", 0.1373, 0.9937, 0.862], ["O", "2i", 0.2342, 0.8939, 0.622], ["O", "2i", 0.2731, 0.4756, 0.7377], ["O", "2i", 0.3822, 0.8371, 0.0824], ["O", "2i", 0.4254, 0.3718, 0.4004], ["O", "2i", 0.4403, 0.6866, 0.8612]], "relaxed_in": "r²SCAN", "starting_structure": "a calculated one from the Materials Project"}, "ground_state": {"method": "r²SCAN", "program": "our DFT code", "energy_above_hull_meV_per_atom": 16, "magnetic_order": "none"}, "notes_on_the_results": {"notes": ["Charges from +1 to −1 were calculated, in a supercell of 90 atoms whose images lie 11.0 Å apart. There, at one mean-value k-point, away from Γ, VASP relaxed 14 defect structures with PBEsol, and then, with r²SCAN, the best at each charge that the defect held. A relaxation stops, often at its first step in the second functional, once it is predicted to gain under 4 meV more in the first or 8 meV in the second, and that gain is counted. One that runs out of steps may have up to 50 meV left. The size correction (after Kumagai and Oba) uses a static permittivity of 7.7 to 8.3 by axis. Of three sites it is on the one that is lowest at a charge of +1, by 0.12 and 0.13 eV in PBEsol. Its other charges were started only there, and on another site its levels may differ.", "Aligned by the mean electrostatic potential, HSE06's valence-band top lies 0.81 eV below r²SCAN's, and its conduction-band bottom 0.23 eV above r²SCAN's, whose gap is 5.15 eV with the supercell's settings. Unless it is said below, a deep level stays put while those edges move, so its depth changes by that edge's shift.", "At a charge of +1, it has 4 O at 1.50 to 1.59 Å, where Si had 4 O at 1.60 to 1.69 Å. At a charge of −1, it has 3 O at 1.57 to 1.77 Å, where Si had 4 O at 1.60 to 1.69 Å (of which 1 O is now 2.86 Å away), and lies 0.3 Å off the site, and one O atom has moved 1.3 Å away from the defect's site. At a charge of 0 the defect has the localised electron. 32% of its orbital is on one P, with 60% in all on four O nearby. The P's 4 bonds to O, of 1.50 to 1.59 Å, lengthen by between 0.03 and 0.73 Å. The P moves 0.25 Å relative to those neighbours.", "The following capture's numbers are only for information, and aren't settled, since the energy of one of its two charges isn't. At a charge of 0 the defect can capture a hole from the valence-band top, which frees 4.77 eV. The atoms then move, by 5.5 amu^½ Å in mass-weighted distance, and give 3.88 eV to phonons, so the emission peaks at 0.89 eV. Of that relaxation, 0.44 eV is the correction for the cell's size, mostly for the ions' polarisation beyond it. The motion and its forces are only those within the cell. By the forces that set off that motion, the phonons' mean energy is 41 meV, and so the Huang–Rhys factor is 94. That makes the band 0.94 eV wide at half its height in the cold, and 1.16 eV at 300 K. The two states' parabolas cross 0.05 eV up, which is the classical barrier to capture without light. Any error in HSE06's gap passes into these energies.", "At a charge of 0 the electron is loosely trapped. In our tests such ones came out up to 1.1 eV deeper than in HSE06, so that charge's energy and levels aren't settled.", "These numbers aren't settled, and are only for information. The charges that came out stable are +1, 0 and −1. With the Fermi level at the valence-band top, the formation energy came out at 1.86 eV at a charge of 0. A localised carrier's energy is from an orbital of the distorted cell without it, and moves with its band edge from r²SCAN to HSE06. Counted from the valence-band top, the runs put the level (+1/0) at 4.77 eV and the level (0/−1) at 4.80 eV.", "O₂ is taken as no richer than at 1000 K and 1 bar, and all else is at 0 K. With the Fermi level less than 2.91 eV above the valence-band top its energy is below zero, so it would form until it had pushed the Fermi level back.", "Only the nearest neighbours are listed, so longer bonds may be left out. HSE06 often makes so wide a gap too narrow, by a few tenths of an eV or, in the widest, by over 2 eV, so levels may lie further from one edge or both than is given, and one just inside the true gap may be missed. The edges' error also passes into the formation energies of charged states, and of those with a shallow or localised carrier.", "The remaining notes are on the crystal's structure and ground state.", "The crystal lies 16 meV per atom above another structure of this formula, a measured one (COD 2006166) in space group C2/c."]}, "run_times": {"this_property": ["Our DFT code, r²SCAN single point (30 atoms, 24 k-points): 8 s on 16 vCPUs (AMD EPYC).", "Our DFT code, HSE06 single point with band energies (30 atoms, 18 k-points, bands at 3 k-points): 2.3 min on 16 vCPUs (AMD EPYC).", "Our DFT code, r²SCAN single point with band energies (30 atoms, 60 k-points, bands at 4 k-points): 12 s on 16 vCPUs (AMD EPYC).", "Our DFT code, r²SCAN DFPT Γ-point phonons, permittivity and Born charges with their ground state (30 atoms, 24 k-points, further k-points of its own for the field's response): 94 s on 16 vCPUs (AMD EPYC).", "pydefect, finite-size charge corrections, 16 runs: 2 to 3 s each on 4 vCPUs (AMD EPYC), summing to 42 s.", "Its runs, timed or not, include those on the perfect crystal, and any on an element, but not those behind its hull of competing phases."]}}